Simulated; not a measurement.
{"material": "amorphous SiO₂/largely crystalline HfO₂ with an oxide layer of 75% Sn and 25% Tm", "family": "dipole layers between amorphous silica and largely crystalline hafnia", "design": {"dopant": "Sn", "codopant": "Tm", "share": 25}, "added_cations_1e14_per_cm2": {"Sn": 5.44, "Tm": 1.81}, "method": "Learned potentials made this structure. NEP89 quenched the two films, and PET-MAD relaxed them, and then, with every mass set to 25 u, melted the middle of the stack at 5000 K, held it at 3200 K for 4.5 ps, cooled it to 1400 K in 9 ps and then to 100 K, and relaxed it. r²SCAN in our DFT code at 500 eV (PAW, Γ point, dipole correction) then relaxed it for up to 12 steps, towards 0.12 eV/Å. Atoms tagged 0 stayed where the potentials put them, and those tagged 2 moved as one body. The undoped stacks' and crystalline oxides' values were calculated beforehand in our DFT code, with the same PAW files. A threshold shift is the vacuum step of a blank, which is the same stack with a layer of HfO₂, less this stack's. The learned potential is poor for open 4f shells, so it melted Lu in place of Tm, and only the DFT relaxation tells the two apart. There Tm is trivalent, with its 4f electrons held in the core, so their levels are left out of the gap.", "check_against_measurements": "This method missed its check: for six elements, differences between mean shifts were 0.32 V off, where 0.25 was allowed and predicting no change gives 0.44. That supports a large change's direction, and not its size. The other quantities are unchecked. No measured shift was compared for Sn. No measured shift was compared for Tm.", "limits": "There is no silicon channel, gate metal or fixed charge, and the layer was put at the interface by hand. The potentials have no explicit long-range electrostatics. PET-MAD's energies favour large dipoles more than r²SCAN's do, so it probably exaggerates differences between layers. The slab's free faces can set its gap. The melt's height is fixed by an assumed volume for each oxide, which the added thickness mostly repeats.", "note": "This is one small glass. Its step scatters from glass to glass by 0.6 to 1.2 V, depending on the layer, so only the mean of many is a prediction. A state's shares are as our DFT code divides it among the atoms, and another division would give other shares.", "caution": "Some of these results are doubtful; see the notes after them.", "zero_of_the_shifts": "The blank only adds HfO₂ to HfO₂, which should shift nothing, yet its vacuum step lies 0.26 ± 0.05 V from that of the stack with no layer, for an unknown cause. So the zero of these shifts is unsure by about that much, and those from the blank were mostly more negative than the measured ones. This layer's mean shift is negative from the blank and positive from the stack with no layer, so the calculation doesn't show which way it moves a threshold.", "threshold_shift_of_all_cells_V": {"mean": -0.07, "standard_error": 0.075, "cells": 117, "mean_from_the_stack_with_no_layer": 0.19}, "r2SCAN": {"vacuum_step_hafnia_less_silica_eV": -1.391, "slab_gap_eV": 2.656, "highest_filled_state_shares": {"Si": 0.0, "O": 0.95, "Hf": 0.05, "Sn": 0.0, "Tm": 0.0}, "lowest_empty_state_shares": {"Si": 0.02, "O": 0.59, "Hf": 0.05, "Sn": 0.33, "Tm": 0.01}, "threshold_shift_V": -0.21, "largest_force_left_eV_per_angstrom": 0.088, "dopants": {"Sn": {"effective_coordination_number": 4.52, "oxygen_bond_angstrom": 1.993, "share_of_its_oxygens_on_Si": 0.33, "share_of_its_oxygens_on_Hf": 0.54}, "Tm": {"effective_coordination_number": 5.92, "oxygen_bond_angstrom": 2.252, "share_of_its_oxygens_on_Si": 0.2, "share_of_its_oxygens_on_Hf": 0.8}}, "Si_O_Si_bridges": 41, "oxygens_on_one_Si": 14, "O_O_bonds": 0}, "structure_from_the_learned_potentials": {"cell_angstrom": [10.5, 10.5, 29.0], "elements": "Si Si Si Si O Si O O O O O O O O Si O Si O O O O Si Si O Si O Si Si O Si O Si O O Si O O Si Si O Si O O O Si O Si O O O O O O O O Si O O O Si O O O O O O Si O O O Si O O O O Hf Hf Hf O O Hf O Hf O Hf O O Hf O O Hf Hf O O Hf Hf O O Hf Hf O O O O Hf O O Hf O Hf O O Hf O O O O O O O Hf O O O O Hf Hf O O O O O Hf Hf O O O O O O O O Hf Hf O Sn O O O O O O Tm Sn O O Sn Sn O Sn O O Tm O O O Sn", "tags": "10110101010010101001100110010000001010010001110011011111001011010101111012222222211112211112212111111122111221212121221211121121221112221212222211111111111111111111111", "positions_angstrom": [[5.348, 1.074, 10.92], [0.029, 0.477, 6.098], [4.324, 0.156, 13.678], [2.031, 2.179, 9.844], [0.359, 4.674, 5.459], [10.057, 3.612, 10.567], [9.82, 3.483, 7.481], [8.668, 10.042, 12.483], [0.684, 6.24, 7.668], [6.915, 0.707, 10.952], [0.181, 1.954, 5.446], [3.672, 9.9, 7.75], [5.212, 10.315, 17.833], [10.15, 7.222, 5.47], [4.48, 3.753, 9.419], [7.643, 7.976, 5.548], [10.345, 6.081, 9.03], [6.54, 6.491, 7.346], [8.519, 3.264, 5.178], [4.625, 10.365, 10.103], [1.292, 8.539, 11.892], [5.299, 6.483, 8.358], [2.772, 0.63, 7.149], [9.895, 3.866, 12.13], [7.769, 9.864, 11.129], [7.267, 3.893, 7.4], [9.726, 9.904, 8.619], [1.922, 1.443, 12.695], [4.418, 3.445, 7.849], [9.18, 8.419, 5.974], [9.658, 9.838, 5.298], [4.358, 3.107, 6.279], [4.987, 6.878, 5.267], [2.139, 1.494, 8.377], [0.929, 4.357, 18.981], [1.559, 10.446, 6.306], [4.946, 1.068, 12.495], [0.732, 6.16, 6.038], [6.57, 6.749, 5.757], [5.167, 7.984, 8.994], [3.713, 6.039, 5.93], [9.44, 8.628, 7.593], [3.912, 6.239, 7.534], [6.214, 6.375, 14.072], [4.051, 9.167, 9.162], [8.094, 5.915, 16.11], [8.556, 4.02, 8.355], [9.779, 0.637, 7.542], [4.828, 0.696, 15.138], [0.328, 1.306, 12.861], [2.232, 6.563, 5.537], [0.463, 2.37, 10.118], [5.222, 5.237, 9.481], [6.94, 8.488, 11.492], [8.612, 3.335, 9.816], [9.02, 9.971, 14.058], [7.074, 5.351, 5.107], [8.817, 5.601, 8.678], [10.442, 4.638, 17.73], [9.993, 3.36, 5.87], [0.36, 4.893, 9.99], [5.243, 2.553, 10.238], [3.708, 4.437, 5.582], [0.609, 9.84, 9.47], [3.584, 1.677, 6.19], [0.118, 7.41, 9.88], [7.146, 3.866, 5.776], [2.922, 3.563, 9.896], [2.735, 8.43, 9.76], [8.572, 9.806, 9.739], [1.205, 8.548, 10.289], [5.812, 2.971, 5.545], [0.737, 5.408, 20.234], [0.743, 6.664, 23.84], [7.747, 6.664, 23.833], [4.246, 0.045, 22.362], [5.995, 2.71, 23.463], [7.746, 0.047, 22.364], [5.996, 4.18, 22.07], [9.498, 6.709, 21.877], [9.495, 2.709, 23.47], [0.607, 8.059, 19.804], [0.583, 9.276, 18.166], [7.79, 5.701, 20.204], [5.45, 1.57, 16.744], [5.997, 6.708, 21.877], [9.496, 4.181, 22.079], [2.702, 1.193, 19.525], [2.192, 7.729, 14.747], [4.242, 7.912, 19.364], [4.104, 7.39, 14.341], [7.746, 5.295, 22.36], [7.742, 3.857, 23.89], [8.981, 9.128, 18.43], [0.746, 5.297, 22.366], [6.9, 4.582, 15.148], [4.031, 2.344, 18.081], [0.655, 5.712, 14.337], [9.097, 7.523, 20.034], [2.478, 6.778, 19.77], [9.306, 7.008, 12.863], [6.695, 8.076, 17.749], [2.492, 1.461, 21.88], [2.495, 9.433, 22.079], [8.216, 4.777, 18.219], [7.254, 8.306, 20.188], [10.347, 2.906, 15.427], [0.744, 0.047, 22.366], [5.998, 1.458, 21.88], [7.037, 9.852, 18.763], [2.492, 6.712, 21.882], [9.058, 6.621, 18.3], [4.246, 5.296, 22.361], [10.172, 0.862, 17.85], [4.247, 6.662, 23.836], [5.339, 3.521, 15.918], [9.495, 9.432, 22.074], [4.246, 3.855, 23.888], [4.729, 9.084, 13.544], [5.996, 9.43, 22.073], [5.931, 6.691, 19.706], [2.417, 10.293, 17.985], [8.001, 0.447, 20.156], [0.745, 1.415, 23.841], [2.138, 7.717, 17.869], [8.386, 7.783, 16.71], [2.496, 2.709, 23.466], [2.307, 5.143, 18.427], [7.744, 9.106, 23.89], [0.742, 9.107, 23.891], [8.787, 3.167, 19.216], [1.146, 2.83, 19.45], [9.68, 1.544, 19.791], [2.494, 7.96, 23.467], [4.246, 9.104, 23.89], [0.746, 3.858, 23.893], [6.132, 5.261, 18.211], [7.746, 1.415, 23.839], [0.832, 0.264, 20.125], [4.245, 1.413, 23.835], [2.496, 4.182, 22.077], [9.495, 1.46, 21.883], [5.996, 7.958, 23.463], [9.495, 7.959, 23.463], [10.424, 8.088, 16.612], [9.585, 2.663, 13.623], [2.388, 2.92, 13.216], [2.862, 4.936, 15.891], [4.108, 0.212, 20.28], [4.204, 5.586, 20.216], [7.36, 0.87, 17.256], [7.794, 3.424, 16.699], [1.168, 6.207, 16.502], [7.49, 7.565, 13.143], [3.625, 5.834, 13.174], [2.459, 1.281, 11.145], [9.058, 1.858, 16.544], [2.328, 4.659, 13.995], [8.689, 0.937, 14.7], [0.583, 7.688, 13.518], [4.465, 7.572, 16.276], [7.787, 3.514, 13.873], [4.193, 4.432, 17.542], [10.471, 9.408, 14.324], [2.714, 0.332, 13.579], [7.962, 8.831, 14.765], [3.876, 8.858, 17.63]]}, "structure_after_r2SCAN": {"cell_angstrom": [10.5, 10.5, 29.0], "elements": "Si Si Si Si O Si O O O O O O O O Si O Si O O O O Si Si O Si O Si Si O Si O Si O O Si O O Si Si O Si O O O Si O Si O O O O O O O O Si O O O Si O O O O O O Si O O O Si O O O O Hf Hf Hf O O Hf O Hf O Hf O O Hf O O Hf Hf O O Hf Hf O O Hf Hf O O O O Hf O O Hf O Hf O O Hf O O O O O O O Hf O O O O Hf Hf O O O O O Hf Hf O O O O O O O O Hf Hf O Sn O O O O O O Tm Sn O O Sn Sn O Sn O O Tm O O O Sn", "tags": "10110101010010101001100110010000001010010001110011011111001011010101111012222222211112211112212111111122111221212121221211121121221112221212222211111111111111111111111", "positions_angstrom": [[5.325, 1.106, 10.887], [0.029, 0.477, 6.098], [4.32, 0.262, 13.666], [2.027, 2.204, 9.829], [0.359, 4.674, 5.459], [10.076, 3.629, 10.532], [9.82, 3.483, 7.481], [8.672, 10.206, 12.422], [0.684, 6.24, 7.668], [6.9, 0.783, 10.872], [0.181, 1.954, 5.446], [3.672, 9.9, 7.75], [5.285, 10.504, 17.748], [10.15, 7.222, 5.47], [4.456, 3.781, 9.406], [7.643, 7.976, 5.548], [10.345, 6.086, 9.02], [6.54, 6.491, 7.346], [8.519, 3.264, 5.178], [4.604, 10.37, 10.109], [1.314, 8.59, 11.862], [5.299, 6.483, 8.358], [2.772, 0.63, 7.149], [9.957, 3.958, 12.086], [7.761, 9.958, 11.095], [7.267, 3.893, 7.4], [9.726, 9.904, 8.619], [1.933, 1.542, 12.687], [4.418, 3.445, 7.849], [9.18, 8.419, 5.974], [9.658, 9.838, 5.298], [4.358, 3.107, 6.279], [4.987, 6.878, 5.267], [2.139, 1.494, 8.377], [1.016, 4.602, 18.88], [1.559, 10.446, 6.306], [4.958, 1.133, 12.466], [0.732, 6.16, 6.038], [6.57, 6.749, 5.757], [5.176, 7.99, 8.99], [3.713, 6.039, 5.93], [9.44, 8.628, 7.593], [3.912, 6.239, 7.534], [6.196, 6.492, 14.02], [4.055, 9.168, 9.158], [8.132, 6.149, 16.013], [8.556, 4.02, 8.355], [9.779, 0.637, 7.542], [4.838, 0.85, 15.096], [0.341, 1.413, 12.839], [2.232, 6.563, 5.537], [0.455, 2.365, 10.103], [5.221, 5.249, 9.483], [6.928, 8.603, 11.494], [8.615, 3.346, 9.82], [9.038, 10.124, 13.99], [7.074, 5.351, 5.107], [8.817, 5.601, 8.678], [10.528, 4.861, 17.631], [9.993, 3.36, 5.87], [0.392, 4.88, 9.927], [5.206, 2.583, 10.222], [3.708, 4.437, 5.582], [0.612, 9.832, 9.455], [3.584, 1.677, 6.19], [0.122, 7.4, 9.894], [7.146, 3.866, 5.776], [2.894, 3.602, 9.867], [2.744, 8.415, 9.739], [8.562, 9.833, 9.716], [1.218, 8.544, 10.263], [5.812, 2.971, 5.545], [0.821, 5.663, 20.126], [0.829, 6.939, 23.74], [7.832, 6.939, 23.733], [4.332, 0.32, 22.262], [6.081, 2.985, 23.363], [7.832, 0.322, 22.264], [6.081, 4.455, 21.97], [9.584, 6.984, 21.777], [9.581, 2.984, 23.369], [0.686, 8.318, 19.701], [0.65, 9.523, 18.064], [7.877, 5.948, 20.108], [5.483, 1.756, 16.673], [6.083, 6.983, 21.777], [9.582, 4.456, 21.978], [2.783, 1.44, 19.425], [2.201, 7.866, 14.727], [4.323, 8.165, 19.276], [4.109, 7.479, 14.309], [7.832, 5.57, 22.26], [7.828, 4.132, 23.79], [9.033, 9.361, 18.325], [0.832, 5.572, 22.265], [6.978, 4.746, 15.085], [4.092, 2.567, 18.002], [0.689, 5.831, 14.279], [9.19, 7.769, 19.934], [2.568, 7.026, 19.675], [9.279, 7.124, 12.891], [6.754, 8.264, 17.725], [2.578, 1.736, 21.78], [2.58, 9.708, 21.979], [8.311, 5.009, 18.139], [7.354, 8.552, 20.127], [10.416, 3.04, 15.358], [0.83, 0.322, 22.265], [6.083, 1.732, 21.78], [7.098, 10.074, 18.722], [2.578, 6.986, 21.782], [9.157, 6.843, 18.21], [4.332, 5.571, 22.261], [10.248, 1.076, 17.77], [4.333, 6.937, 23.735], [5.43, 3.697, 15.872], [9.58, 9.707, 21.974], [4.332, 4.13, 23.788], [4.724, 9.191, 13.557], [6.082, 9.704, 21.973], [6.028, 6.941, 19.591], [2.491, 10.527, 17.888], [8.091, 0.688, 20.06], [0.831, 1.69, 23.74], [2.21, 7.962, 17.787], [8.448, 7.994, 16.653], [2.581, 2.984, 23.365], [2.383, 5.392, 18.31], [7.83, 9.381, 23.79], [0.828, 9.382, 23.791], [8.876, 3.394, 19.117], [1.233, 3.083, 19.363], [9.765, 1.783, 19.712], [2.58, 8.235, 23.367], [4.332, 9.379, 23.789], [0.832, 4.132, 23.793], [6.232, 5.473, 18.124], [7.832, 1.689, 23.739], [0.917, 0.517, 20.035], [4.331, 1.688, 23.734], [2.582, 4.457, 21.976], [9.581, 1.735, 21.783], [6.082, 8.233, 23.363], [9.58, 8.233, 23.363], [10.481, 8.298, 16.536], [9.613, 2.785, 13.584], [2.412, 3.024, 13.194], [2.993, 5.175, 15.758], [4.198, 0.48, 20.177], [4.29, 5.834, 20.092], [7.406, 1.113, 17.199], [7.92, 3.658, 16.615], [1.264, 6.445, 16.419], [7.473, 7.705, 13.145], [3.571, 6.01, 13.042], [2.476, 1.341, 11.146], [9.107, 2.052, 16.491], [2.356, 4.79, 13.907], [8.727, 1.08, 14.659], [0.583, 7.801, 13.492], [4.5, 7.708, 16.241], [7.818, 3.638, 13.811], [4.289, 4.662, 17.477], [10.481, 9.54, 14.245], [2.711, 0.441, 13.593], [7.964, 9.01, 14.708], [3.941, 9.077, 17.53]]}, "notes_on_the_results": {"known_limit": "Where our DFT code holds a lanthanide's 4f shell in the core, it uses pslibrary's PAW files with an added f projector. That projector was set by agreement with VASP, so a repeat in VASP isn't wholly independent. "}, "run_times": ["melt and quench of 2 cells with the learned potential PET-MAD, 64 runs (167 atoms): 2,134 to 5,450 s each on 4 vCPUs (AMD EPYC, Intel Xeon).", "r²SCAN relaxation in our DFT code, 127 runs (167 atoms): 148 to 1,973 s each on 16 vCPUs (AMD EPYC, Intel Xeon).", "HSE06 single point in our DFT code, 4 runs (167 atoms): 492 to 807 s each on 16 vCPUs (AMD EPYC)."]}